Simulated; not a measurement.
{"formula": "ScCo3C", "space_group": "Pm-3m", "property": "dilute substitutional solute", "of": {"solute": "V"}, "method": {"name": "r²SCAN supercell, relaxed in a fixed cell and corrected for its strain", "program": "dft", "known_error": "In pure non-magnetic metals, plain r²SCAN missed 22 measured heats of solution by 0.13 eV on average and up to 0.5, 32 changes of volume by 0.6 Å³ and up to 3.8, with transition metals' the worst, and 18 bindings with a vacancy by 0.07 eV and up to 0.2, and all three heats at saturation were 0.3 to 0.7 eV too high; no compound was checked; no magnet was checked in this functional."}, "notes": ["One atom of V took the place of one of Co or Sc or C in a ferromagnetic supercell of 60 atoms that repeats every 9.4 Å, and the atoms were relaxed in the fixed cell. Each of three unlike sites was calculated.", "The remaining notes are on the crystal's structure and ground state.", "r²SCAN puts the magnetic metals Cr, Fe and Co too low in energy beside many of their compounds, so one that has been made can seem unstable, most of all where that element is among its competing phases.", "r²SCAN can give a metal moments that are too large, or that the real one lacks, and can choose the wrong order."], "values": {"replaces": "Co", "heat_of_solution_from_its_element_eV": -0.05, "chemical_potential_of_the_replaced_atom_for_that_heat_from_its_element_eV": 0.0, "heat_of_solution_at_saturation_eV": 0.82, "change_of_volume_Å3_per_solute_atom": 3.9, "solute_moment_μB": 1.0}, "structure": {"cell": {"a": 3.833}, "sites": [["Sc", "1a", 0, 0, 0], ["Co", "3c", 0, 0.5, 0.5], ["C", "1b", 0.5, 0.5, 0.5]], "relaxed_in": "r²SCAN", "starting_structure": "a calculated one from the Materials Project"}, "ground_state": {"method": "r²SCAN", "program": "dft", "energy_above_hull_meV_per_atom": 84, "magnetic_order": "ferromagnetic"}, "notes_on_the_results": {"notes": ["Its heat of solution on Co is −0.05 eV, counted from bcc V (space group Im-3m), so dissolving it gives off heat. By these energies the host lies above a mixture of other phases, and so can't grow in equilibrium. The conditions that those would set stand in for its growth, with a chemical potential, counted from the element at 0 K, of 0.00 eV for Co. The heat would be 0.61 eV on Sc and 3.20 eV on C. At saturation the heat on Co is 0.82 eV, with chemical potentials, counted from the elements at 0 K, of −0.87 eV for V and 0.00 eV for Co, in equilibrium with elemental Co, solid ScCo₂ from the Materials Project, solid Sc₃CoC₄ from the Materials Project and solid ScVC₂ (structure by analogy). That heat depends on how stable solid ScVC₂ really is, for which only a predicted structure was used. The higher the heat at saturation, the less dissolves. The host lies 84 meV per atom above its competing phases of other formulas, and is taken as level with them for the chemical potentials, which is a convention: setting them by the host and some of those phases could move a heat by many times that much.", "With the V on Co, relaxing moves the nearest atoms: 2 C by 0.10 Å outwards. The V stays on the site, and as nearest neighbours has 2 C at 2.02 Å. By the cell's stress and the host's bulk modulus, each atom of V would swell the crystal by 3.9 Å³, or 35% of a mean atom's volume. The V has a moment of 0.96 μB, along the host's. It changes the crystal's net moment by −0.54 μB.", "On Sc the V would change the volume by −3.1 Å³, has a moment of 1.23 μB against the host's, and has 12 Co at 2.59 Å. On C it would change the volume by +20.2 Å³, has a moment of 0.56 μB along the host's, and has 6 Co at 2.18 Å.", "No site between the atoms was calculated. Each cell was relaxed again after the V had been pushed 0.3 Å off its place, so that no symmetry could hold it. That gained no more than 0.02 eV. A lower form may still have been missed. Zero-point motion and the entropy of vibrations are left out."]}, "run_times": {"this_property": ["Choice of a supercell: 2 s on 16 vCPUs (AMD EPYC).", "r²SCAN single point, 3 runs (5 atoms, 2,592 k-points, spin-polarised): 81 to 93 s each on 4 vCPUs (Intel Xeon), summing to 4.5 min.", "r²SCAN single point, 9 runs (60 atoms, spin-polarised): from 51 s (3×3×3 k-mesh) to 25 min (6×6×6 k-mesh) on 16 vCPUs, summing to 41 min.", "r²SCAN relaxation in a fixed cell, 9 runs (60 atoms, 3×3×3 k-mesh, spin-polarised): from 56 s (4 steps) to 9.5 min (5 steps) on 16 vCPUs, summing to 32 min.", "Together these used 20 vCPU-hours.", "Its runs, timed or not, include those on the perfect crystal, but not any shared ones behind its elements' energies and its competing phases."]}}